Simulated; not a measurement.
{"material": "amorphous Al₅₅Si₂₉Na₁₆ oxide", "nominal_atomic_percent": {"Al": 22.13, "Na": 6.44, "O": 59.76, "Si": 11.67}, "how_its_cells_were_made": "The learned potential PET-MAD-S 1.6 cooled 6 melts of about 102 atoms (starting temperature 3700 to 4300 K) at 81 to 94 K/ps, with its pressure corrected to DFT's, to 45% of their starting temperature, and then to 300 K in a few ps. VASP, in r²SCAN+rVV10 without spin, then relaxed each glass's atoms and volume at 0 K. Springs kept the hot anions from pairing. So fast a quench leaves more disorder than a real glass has, and the composition may really crystallise or unmix.", "cell": "Number 6 of 6. One cell's values scatter about the glass's.", "atoms_in_the_cell": {"Al": 22, "Na": 6, "O": 58, "Si": 11}, "structure": {"method": "A learned potential's quench, last relaxed in r²SCAN+rVV10 by our DFT code.", "cubic_cell_side_angstrom": 10.654, "positions_angstrom": {"Al": [[4.15, 1.76, 2.8], [9.95, 5.86, 5.44], [6.62, 4.55, 5.07], [4.37, 9.57, 9.78], [4.4, 1.38, 8.01], [8.17, 6.77, 7.5], [4.75, 3.62, 10.61], [10.24, 8.91, 8.94], [8.88, 6.82, 10.44], [8.49, 7.92, 4.44], [9.6, 1.0, 8.4], [6.98, 0.07, 2.38], [3.38, 7.8, 7.33], [1.79, 10.16, 8.11], [10.43, 0.56, 0.37], [8.2, 5.35, 2.68], [2.29, 2.06, 9.85], [1.57, 1.49, 4.07], [1.33, 7.93, 0.25], [2.16, 3.76, 1.68], [7.75, 10.1, 10.21], [6.62, 10.03, 7.82]], "Na": [[4.8, 9.09, 3.67], [0.5, 5.03, 9.74], [8.42, 2.69, 0.82], [0.37, 7.23, 2.72], [6.63, 1.5, 5.1], [0.46, 8.91, 5.67]], "O": [[0.33, 0.25, 4.36], [8.17, 0.36, 3.69], [6.77, 4.85, 3.41], [6.01, 9.97, 9.48], [10.47, 4.29, 4.71], [0.93, 6.41, 5.76], [10.62, 10.27, 7.8], [8.11, 0.06, 8.43], [3.83, 9.92, 0.72], [4.09, 2.27, 9.61], [9.62, 8.92, 3.58], [1.78, 3.47, 0.03], [2.71, 0.59, 2.68], [4.56, 7.81, 6.02], [6.78, 8.25, 4.64], [1.31, 8.86, 9.38], [10.49, 7.1, 0.43], [7.84, 3.39, 5.68], [7.09, 5.97, 8.75], [5.27, 7.27, 0.64], [9.86, 2.44, 7.24], [4.29, 5.16, 9.98], [3.62, 2.5, 6.97], [3.91, 3.13, 1.63], [1.08, 2.73, 2.85], [9.11, 7.47, 6.05], [7.66, 8.29, 10.51], [6.5, 3.81, 10.54], [2.75, 6.22, 7.59], [9.41, 4.12, 2.3], [7.5, 0.58, 0.83], [6.86, 8.34, 7.26], [1.63, 0.68, 0.24], [6.56, 8.98, 2.15], [2.33, 9.1, 6.86], [10.13, 0.55, 2.01], [9.62, 9.84, 10.3], [5.66, 0.59, 7.07], [1.16, 4.2, 7.42], [9.89, 1.77, 9.92], [9.09, 6.35, 3.86], [3.33, 2.23, 4.29], [6.71, 6.06, 6.09], [8.87, 5.01, 10.21], [9.2, 5.17, 6.99], [2.88, 4.58, 5.46], [5.55, 0.83, 3.04], [7.77, 3.41, 8.35], [9.32, 7.46, 8.72], [1.47, 1.65, 8.31], [1.49, 9.07, 1.6], [2.66, 6.86, 0.33], [1.33, 2.09, 5.7], [1.27, 5.09, 2.46], [4.12, 7.91, 9.07], [3.42, 10.65, 8.7], [5.28, 3.51, 5.26], [7.77, 6.55, 1.44]], "Si": [[0.13, 4.1, 3.16], [6.72, 7.79, 1.1], [9.72, 10.55, 3.41], [0.93, 2.63, 7.09], [2.41, 10.35, 1.34], [1.93, 5.38, 6.52], [7.48, 4.58, 9.48], [4.09, 6.7, 10.29], [8.65, 3.63, 7.02], [6.14, 7.59, 5.97], [3.76, 3.22, 5.55]]}}, "density": {"method": "The volume that VASP's r²SCAN+rVV10 gave after the learned potential's quench.", "known_error": "It was 4% from the measured density (root mean square) in 45 oxide glasses and dense films.", "g_per_cm3": 2.7}, "thermal_conductivity": {"method": "Calculated by the harmonic theory of Allen and Feldman, in r²SCAN+rVV10 without spin, by our plane-wave PAW DFT code. That relaxed the cell's atoms again at its volume, to 0.003 eV/Å, and found its force constants by perturbation theory, at 500 eV and Γ. They were interpolated to 4×4×4 wavevectors, with the long-ranged forces of the Born charges. A mode's diffusivity sums its couplings to the others by the heat flux, and we gave that sum's delta function a Gaussian's standard deviation of 1.5 meV, which is four spacings of the lower half of the modes. The modes have Bose–Einstein statistics, and the structure is frozen at every temperature. Anharmonicity, the long free paths of sound waves, any electrons' heat and a film's interfaces are left out.", "known_error": "It usually reads low, and it failed its check on films. For about 55 bulk oxide glasses at room temperature, it gave a median 0.8 of the measured value, and 0.65 to 1.1 for eight in ten. About a quarter of those were measured as diffusivities, which we multiplied by our own heat capacities. For 19 oxide and nitride films the median was 0.8 too, but that range was 0.5 to 1.6, and it predicted the changes between one laboratory's films no better than assuming none. In–Zn and In–Ga–Zn oxides read 0.45 to 0.75, and no oxide of Hf or Zr could be checked. Other temperatures are nearly unchecked, and the cold values can be much lower still, as Si₃N₄'s was at 100 K.", "at_300_k_w_per_m_k": 1.05, "along_x_y_and_z_at_300_k_w_per_m_k": [1.29, 0.943, 0.91], "by_temperature_w_per_m_k": {"100 K": 0.475, "150 K": 0.697, "200 K": 0.854, "250 K": 0.966, "300 K": 1.05, "400 K": 1.16, "500 K": 1.22, "600 K": 1.26}}, "dielectric_response": {"method": "Perturbation theory in r²SCAN+rVV10 by our DFT code, on a shifted 2×2×2 mesh, with the ions' part from the harmonic modes at Γ. One soft mode can dominate that part in a cell.", "known_error": "These weren't themselves checked against measurements. In 356 oxide cells both constants were a median 2% above those of a method in VASP, whose static constant erred by about 25% against measured oxides. That one was 1.6 to 1.8 times too high for five of nine films with much La or Zr, and only 0.4 to 0.6 of the four highest measured constants, those of Nb₂O₅, SrTa₂O₆, LaLuO₃ and a bismuth borate.", "electronic_dielectric_constant": 2.47, "static_dielectric_constant": 6.26, "mean_born_charges_e": {"Al": 2.64, "Na": 1.11, "O": -1.7, "Si": 3.07}}, "run_times": ["r²SCAN+rVV10 relaxation, perturbation theory with a field and Allen–Feldman sums in our DFT code (97 atoms): 397 s on 16 vCPUs (AMD EPYC)."]}